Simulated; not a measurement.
{"property": "core-level binding energies and their shifts (XPS)", "surface": "α-cristobalite SiO₂(101) with 2.4 OSiMe₃ and 2.4 OH per nm²", "species": "NbCl5 (niobium pentachloride), adsorbed whole. Its Nb is bonded to 1 O of the surface. It accepts 1 hydrogen bond.", "structure_from": "r²SCAN+rVV10 in our DFT code relaxed it, after a search with a learned potential. It's the lowest structure found in which the adsorbate stays whole, and its reactions, which may lead lower, weren't searched for. In that functional it lies at -0.84 eV from the clean slab and the free adsorbate.", "series": ["Core levels after adsorption of the compounds MCl5 on α-cristobalite SiO₂(101) with 2.4 OSiMe₃ and 2.4 OH per nm², changing the central atom M", "Core levels after adsorption of NbCl5 on the metals, nitrides and oxides that meet in selective deposition, changing the surface"], "slab": "The slab was cut from the bulk crystal, with two sheets of tetrahedra. Its lowest layers are held at the bulk's places, and their cut bonds are capped with H. Its top was annealed with the learned potential PET-MAD-S 1.6, and r²SCAN+rVV10 then chose among several forms. SiMe₃ took the place of H in half of the silanols. Here its cell has 64 O, 36 Si, 48 H, 12 C, Nb and 5 Cl in all, on 1.63 nm², which makes 0.61 of the added species per nm². The groups are crowded, and this is one of several ways to place them.", "definition": "A binding energy is the energy that takes one electron out of that atom's core shell, with the other electrons relaxed and the nuclei held, as in the main line of an X-ray photoelectron spectrum (XPS). It counts from the clean face's vacuum level, with the substrate's own lines held where they are on the clean face, as spectra are aligned in practice. A measured spectrum counts from the sample's Fermi level, and so lies several eV lower, so it's the distances between the lines here, the substrate's included, that compare with one. A shift is this line less the other, so that a positive one is a higher binding energy. Its initial-state part is the change in the depth of the shell's Kohn–Sham level without a hole, and its final-state part is the rest, which is negative where the hole is better screened. Satellites, multiplets and vibrations are left out.", "method": "Plane-wave PAW DFT in VASP 6.6.1, in r²SCAN, HSE06 and PBEsol, all on that one structure, with a cutoff of 450 eV, real-space projectors, Gaussian smearing of 0.05 eV, the Γ point, and the Coulomb kernel cut off across the vacuum. The PAW files are O, Si_GW, H, C, Nb_sv and Cl_GW. Each energy is the difference of two self-consistent total energies, with and without the hole (ΔSCF). The hole is spherical and has no spin, and the rest of the core is frozen. The runs have no spin. The electron leaves the slab. Our own classical correction turns the thin slab, with a hole in every cell, into a thick solid with one hole. It treats the hole as a charge in a layered dielectric (after Komsa and Pasquarello, Phys. Rev. Lett. 110, 095505, 2013), whose permittivity is the slab's own answer to a field in r²SCAN. With a hole the bands' fillings are held, with few or no empty bands, so VASP's warnings of too few bands and of their order are expected. The energy is minimised until a step gains under 3 meV, or for at most 16 steps (twice, if those still gain over 30), in PBEsol from the ground state's orbitals, and then in each other functional from the last one's. That aims at the state which grows out of the ground state, though where the hole pulls an empty level down, electrons can drift into it. Charges are Bader's, from critic2, and count the hole's own. They're only a rough guide to a shift, since a hole makes its atom's basin swell, and the border between two atoms of one element moves easily. So a species' gain of Bader electrons overstates what the hole draws from the slab, most of all where its atom is bonded to the surface. A bond here is a distance within about 0.4 Å of the sum of two covalent radii.", "scale": "The calculation gives only differences, so each functional is made to match one measured line of each element, which no shift depends on: Nb 3d5/2 at 202.3 eV from the Fermi level in niobium (as given by the X-Ray Data Booklet), with HSE06 made to match r²SCAN on NbCl5 gas instead; Cl 2p3/2 at 207.39 eV in HCl gas (as given by Beach, 1985); O 1s at 539.9 eV in H2O gas (as given by Ozaki et al., 2016); Si 2p3/2 at 107.1 eV in SiH4 gas (our estimate from the 107.3 eV that Ozaki et al., 2016 give for Si 2p, which we take for the doublet's centre). ", "known_errors": "Our lab check was on OH, water and small molecules on oxides, half of them on TiO₂. r²SCAN missed 14 measured shifts between two lines of one element in one sample by 0.30 eV on average, or 11% of their mean size (HSE06 by 0.31 eV and PBEsol by 0.29 eV), and by 1.1 at most, and had the right sign in 14 of the 14 of 0.2 eV or more. It missed 4 distances between lines of unlike elements by 0.34 eV on average, or 0.16% (HSE06 by 0.26 eV and PBEsol by 0.53 eV), and by 0.5 at most. That met our own marks. It had no case like this one, with such a species on this sort of substrate, so these values' errors may be larger. A transition metal's own line in a compound is less sure: r²SCAN missed 6 measured shifts of Ti, Cr, Fe and Co between gases by 0.45 eV on average, or 18% (HSE06 by 0.30 eV). The scale of Nb is set in a metallic crystal, and carries over to other materials less well. On such scales r²SCAN's binding energies of gases were off from measurements by -0.1 to +0.1 eV for Sn, -1.2 to -0.3 eV for Ti, -1.1 to -0.3 eV for Cr, +0.3 to +0.4 eV for Fe and +0.2 to +0.9 eV for Co (at most 0.3%), and no other element was tested. A distance between such a line and another element's has that error too, and shifts between like compounds should be surer. On the molecules by which we chose the PAW files, r²SCAN's shifts differed on average from those of all-electron PySCF, whose whole core relaxes, by 0.12 eV for Nb (5%; 2 molecules; 0.08 eV in the final-state part alone), 0.09 eV for Cl (3%; 7 molecules; 0.03 eV in the final-state part alone), 0.03 eV for O (2%; 8 molecules; 0.05 eV in the final-state part alone) and 0.18 eV for Si (7%; 6 molecules; 0.11 eV in the final-state part alone). In tests on a few insulators and semiconductors, a line moved by 0.03 eV on average and 0.16 at most with the holes twice as far apart, at the same coverage (21 holes, in PBEsol); by 0.03 eV on average and 0.10 at most with a thicker slab (9 holes, in PBEsol); by 0.01 eV on average and 0.08 at most with a finer k-mesh (15 holes, in PBEsol); by 0.03 eV on average and 0.13 at most with a cutoff of 600 eV and exact projectors (9 holes, in r²SCAN). Between our thin slabs of one compound, the distance of the substrate's own lines from each other varies by up to about 0.4 eV (0.7 in SrTiO₃). No shift of a surface species from a free molecule was checked against measurements, and such a one also has the error of the face's vacuum level. The lines are for this coverage, and include the field of the species in the other cells. In three PBEsol tests outside metals, a quarter of the coverage moved a line by 0.14 to 0.37 eV, or 14 to 27% of the species' change to the vacuum level. A line also depends on its structure: bonds 0.02 Å shorter moved one molecule's Hf 4f by 0.22 eV.", "substrate": {"about": "Its own lines are of a hole on one atom near the clean slab's middle, which is only 7 Å under its outermost atoms, moved by their initial-state shifts to the mean of that element's atoms there.", "binding_energy_eV": {"Si 2p3/2": {"r²SCAN": 107.84, "HSE06": 107.87, "PBEsol": 107.58}, "O 1s": {"r²SCAN": 537.27, "HSE06": 537.23, "PBEsol": 537.22}}, "electronic_permittivity_in_the_slab's_middle_in_r²SCAN": 2.2, "change_of_the_vacuum_level_from_the_clean_face's_in_r²SCAN_eV": 0.36}, "lines": [{"line": "Nb 3d5/2", "atom": "Nb1", "which_is": "Nb in NbCl5, bonded to 5 Cl, and to O of the surface", "atoms_like_it_with_itself": 1, "bond_lengths_ang": {"Cl": [2.27, 2.31, 2.32, 2.32, 2.36], "surface O": [2.33]}, "height_over_the_clean_face's_outermost_heavy_atom_ang": -1.2, "doubt": "Its energy was slow to settle, probably as electrons drifted into a level that the hole pulls down. So every functional's value may include some or all of that transfer, and a measured line may be split, or lie higher. ", "binding_energy_eV": {"r²SCAN": 212.97, "HSE06": 213.1, "PBEsol": 212.34}, "shifts": [{"from": "free NbCl5's Nb bonded to 5 Cl", "eV": {"r²SCAN": -1.74, "HSE06": -1.61, "PBEsol": -1.79}, "initial-state_part_in_r²SCAN_eV": -0.67, "final-state_part_in_r²SCAN_eV": -1.07}], "in_r²SCAN": {"bader_charge_without_and_with_the_hole_e": [2.42, 2.14], "species'_gain_of_bader_electrons_with_the_hole": 0.33, "correction_for_the_hole's_images_already_included_eV": 2.16}}, {"line": "Cl 2p3/2", "atom": "Cl2", "which_is": "Cl in NbCl5, bonded to Nb", "atoms_like_it_with_itself": 4, "bond_lengths_ang": {"Nb": [2.32]}, "height_over_the_clean_face's_outermost_heavy_atom_ang": -1.5, "binding_energy_eV": {"r²SCAN": 203.86, "HSE06": 203.88, "PBEsol": 203.82}, "shifts": [{"from": "free NbCl5's Cl bonded to Nb (the mean of 5 such atoms, at 205.83 eV in r²SCAN, which lie from 205.43 to 206.10)", "eV": {"r²SCAN": -1.97, "HSE06": -1.99, "PBEsol": -2.02}, "initial-state_part_in_r²SCAN_eV": -1.05, "final-state_part_in_r²SCAN_eV": -0.92}], "in_r²SCAN": {"bader_charge_without_and_with_the_hole_e": [-0.48, 0.08], "species'_gain_of_bader_electrons_with_the_hole": 0.13, "range_of_the_like_atoms'_initial-state_shifts_from_this_one_eV": [-0.13, 0.09], "correction_for_the_hole's_images_already_included_eV": 2.15}}, {"line": "Cl 2p3/2", "atom": "Cl3", "which_is": "Cl in NbCl5, bonded to Nb", "atoms_like_it_with_itself": 1, "bond_lengths_ang": {"Nb": [2.27]}, "height_over_the_clean_face's_outermost_heavy_atom_ang": 0.8, "binding_energy_eV": {"r²SCAN": 204.59, "HSE06": 204.64, "PBEsol": 204.51}, "shifts": [{"from": "free NbCl5's Cl bonded to Nb (the mean of 5 such atoms, at 205.83 eV in r²SCAN, which lie from 205.43 to 206.10)", "eV": {"r²SCAN": -1.24, "HSE06": -1.24, "PBEsol": -1.33}, "initial-state_part_in_r²SCAN_eV": -0.41, "final-state_part_in_r²SCAN_eV": -0.83}], "in_r²SCAN": {"bader_charge_without_and_with_the_hole_e": [-0.46, 0.12], "species'_gain_of_bader_electrons_with_the_hole": 0.15, "correction_for_the_hole's_images_already_included_eV": 2.22}}, {"line": "O 1s", "atom": "O4", "which_is": "surface O bonded to H and Si, and to Nb of the species", "atoms_like_it_with_itself": 1, "bond_lengths_ang": {"H": [0.97], "Si": [1.68], "species Nb": [2.33]}, "height_over_the_clean_face's_outermost_heavy_atom_ang": -3.3, "binding_energy_eV": {"r²SCAN": 538.65, "HSE06": 538.65, "PBEsol": 538.5}, "shifts": [{"from": "the substrate's own line", "eV": {"r²SCAN": 1.38, "HSE06": 1.42, "PBEsol": 1.28}, "initial-state_part_in_r²SCAN_eV": 1.48, "final-state_part_in_r²SCAN_eV": -0.1}], "in_r²SCAN": {"bader_charge_without_and_with_the_hole_e": [-1.47, null], "correction_for_the_hole's_images_already_included_eV": 2.09}}], "agreement_of_the_functionals": {"shifts_whose_sign_they_agree_on": 4, "shifts_whose_sign_they_disagree_on": 0, "their_mean_span": "0.11 eV, or 7% of the shifts' mean size"}, "clean_face's_top_atoms'_binding_energies_in_r²SCAN_eV": ["O bonded to H and Si, 3.3 Å deep: 537.76", "O bonded to 2 Si, 2.7 Å deep: 536.72"], "structure": {"about": "In Å, with z along the outward normal. The atoms with lines are numbered, and the rest of the species and the slab's nearest atoms follow.", "cell_ang": [[12.857, 0.0, 0.0], [-2.052, 12.692, 0.0], [0.0, 0.0, 23.0]], "atoms": ["Nb1 0.00 0.00 0.00", "Cl2 -1.87 1.34 -0.28", "Cl3 -0.59 -0.79 2.04", "O4 0.61 0.81 -2.09", "Cl 2.02 -1.22 -0.13", "Cl 1.25 1.86 0.62", "Cl -0.97 -1.63 -1.31", "H 0.68 1.77 -2.04", "Si 0.66 0.15 -3.64", "H 3.65 -1.85 -1.84", "H -2.47 -2.93 0.37", "O 1.47 1.20 -4.55", "O 1.44 -1.24 -3.53", "O -0.83 -0.09 -4.19", "H -0.67 3.74 0.93", "H 2.44 4.39 1.13", "H 4.83 -1.39 0.40", "H 3.97 1.16 1.31", "H 3.91 2.85 1.79", "O -3.23 -0.44 -3.13", "H -4.14 -0.39 1.04", "O 0.55 -3.72 -3.18", "O -2.05 -3.71 -3.59", "H 0.16 -3.77 0.92", "O 4.32 -2.47 -2.14", "C -2.91 -3.90 0.14", "O -2.25 1.99 -3.54", "H -3.50 -3.79 -0.76", "C 4.56 2.07 1.39", "O 1.00 3.67 -3.91", "Si 2.11 2.69 -4.56"]}, "run_times": ["the ground state of a slab in VASP, in PBEsol and then r²SCAN and then HSE06, with its answer to a field (166 atoms): 1,805 s on 16 vCPUs (AMD EPYC).", "a core hole of a slab in VASP, in PBEsol and then r²SCAN and then HSE06, 4 runs (166 atoms): 1,078 to 1,304 s each on 16 vCPUs (AMD EPYC, Intel Xeon)."]}